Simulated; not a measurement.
{"material": "amorphous SiO₂/largely crystalline HfO₂ with an oxide layer of 75% Eu and 25% U", "family": "dipole layers between amorphous silica and largely crystalline hafnia", "design": {"dopant": "Eu", "codopant": "U", "share": 25}, "added_cations_1e14_per_cm2": {"Eu": 5.44, "U": 1.81}, "method": "Learned potentials made this structure. NEP89 quenched the two films, and PET-MAD relaxed them, and then, with every mass set to 25 u, melted the middle of the stack at 5000 K, held it at 3200 K for 4.5 ps, cooled it to 1400 K in 9 ps and then to 100 K, and relaxed it. r²SCAN in VASP at 420 eV (PAW, Γ point, dipole correction) then relaxed it for up to 12 steps, towards 0.12 eV/Å. Atoms tagged 0 stayed where the potentials put them, and those tagged 2 moved as one body. A threshold shift is the vacuum step of a blank, which is the same stack with a layer of HfO₂, less this stack's. The learned potential is poor for open 4f shells, so it melted Y in place of Eu, and only the DFT relaxation tells the two apart. There Eu is trivalent, with its 4f electrons held in the core, so their levels are left out of the gap. Our DFT code has no PAW file of Eu, Gd or Yb with 4f in the core, so VASP calculated these cells. The undoped ones are our DFT code's.", "check_against_measurements": "This method missed its check: for six elements, differences between mean shifts were 0.32 V off, where 0.25 was allowed and predicting no change gives 0.44. That supports a large change's direction, and not its size. The other quantities are unchecked. No measured shift was compared for Eu. No measured shift was compared for U.", "limits": "There is no silicon channel, gate metal or fixed charge, and the layer was put at the interface by hand. The potentials have no explicit long-range electrostatics. PET-MAD's energies favour large dipoles more than r²SCAN's do, so it probably exaggerates differences between layers. The slab's free faces can set its gap. The melt's height is fixed by an assumed volume for each oxide, which the added thickness mostly repeats.", "note": "This is one small glass. Its step scatters from glass to glass by 0.6 to 1.2 V, depending on the layer, so only the mean of many is a prediction. A state's shares are of its weight inside VASP's PAW spheres, and another division would give other shares.", "zero_of_the_shifts": "The blank only adds HfO₂ to HfO₂, which should shift nothing, yet its vacuum step lies 0.26 ± 0.05 V from that of the stack with no layer, for an unknown cause. So the zero of these shifts is unsure by about that much, and those from the blank were mostly more negative than the measured ones.", "threshold_shift_of_all_cells_V": {"mean": -0.337, "standard_error": 0.071, "cells": 123, "mean_from_the_stack_with_no_layer": -0.099}, "r2SCAN": {"vacuum_step_hafnia_less_silica_eV": -1.0, "slab_gap_eV": 1.871, "highest_filled_state_shares": {"Si": 0.0, "O": 0.85, "Hf": 0.0, "Eu": 0.07, "U": 0.07}, "lowest_empty_state_shares": {"Si": 0.0, "O": 0.02, "Hf": 0.0, "Eu": 0.0, "U": 0.98}, "threshold_shift_V": -0.913, "largest_force_left_eV_per_angstrom": 0.168, "dopants": {"Eu": {"effective_coordination_number": 5.7, "oxygen_bond_angstrom": 2.333, "share_of_its_oxygens_on_Si": 0.43, "share_of_its_oxygens_on_Hf": 0.46}, "U": {"effective_coordination_number": 4.44, "oxygen_bond_angstrom": 2.016, "share_of_its_oxygens_on_Si": 0.4, "share_of_its_oxygens_on_Hf": 0.2}}, "Si_O_Si_bridges": 41, "oxygens_on_one_Si": 14, "O_O_bonds": 0}, "structure_from_the_learned_potentials": {"cell_angstrom": [10.5, 10.5, 30.0], "elements": "Si Si O O O O Si Si O Si Si Si O O Si O O O O O Si Si Si O Si Si O O Si Si O Si O O O O O Si Si O O O O O O O O O O O Si O Si O O O Si O O O Si O O O O O O O O Si Si O O O O O O O O Hf Hf O Hf Hf O O Hf O O Hf Hf O O O Hf O O O O O O O Hf O O Hf Hf Hf Hf O O Hf Hf O O O Hf Hf O O O O O O Hf O O Hf Hf O O O O Hf O O Hf O O O Hf O Hf O O O O Eu Eu Eu Eu O O U Eu O O O O O O O U Eu O O O", "tags": "01010001011101111101010101100000111011110001101110110101101000011001101012222211222222211221121212121111111222211221222111212212121221111122111111111111111111111111111", "positions_angstrom": [[0.085, 1.847, 6.502], [0.97, 7.948, 9.352], [5.733, 1.923, 9.164], [1.205, 3.28, 11.755], [9.48, 2.924, 5.871], [9.494, 8.159, 6.442], [8.336, 3.964, 6.498], [10.491, 8.85, 11.766], [6.788, 7.422, 6.212], [2.757, 2.888, 11.483], [6.891, 2.252, 10.301], [2.308, 0.026, 12.697], [6.843, 3.628, 5.923], [3.938, 6.75, 12.197], [4.365, 8.217, 11.672], [3.685, 3.824, 12.457], [5.738, 8.651, 12.463], [7.708, 8.95, 14.335], [8.656, 5.58, 6.393], [6.278, 1.262, 16.371], [0.212, 9.227, 6.793], [10.394, 4.214, 11.559], [4.4, 2.756, 8.769], [5.862, 0.43, 13.799], [8.275, 7.118, 6.874], [8.886, 7.226, 9.898], [1.219, 8.441, 10.853], [4.267, 8.167, 5.43], [3.259, 9.254, 6.181], [3.869, 7.798, 8.549], [1.657, 8.867, 6.07], [5.261, 3.991, 6.184], [10.067, 8.749, 16.064], [8.221, 6.149, 10.848], [10.276, 8.039, 13.157], [4.216, 2.88, 5.559], [3.243, 9.33, 12.133], [6.803, 0.4, 17.591], [6.137, 9.296, 13.932], [3.44, 3.159, 10.023], [1.594, 2.156, 5.953], [10.28, 0.24, 6.306], [2.362, 7.375, 8.977], [4.579, 8.117, 10.015], [0.574, 10.268, 12.43], [8.092, 7.309, 8.494], [8.344, 1.7, 9.752], [2.792, 1.317, 11.838], [6.964, 3.873, 10.402], [3.715, 9.208, 7.751], [7.625, 4.812, 11.544], [9.162, 8.608, 10.811], [5.203, 6.975, 6.11], [5.19, 8.977, 15.184], [8.313, 3.641, 8.078], [6.675, 1.724, 11.798], [6.867, 1.692, 13.451], [0.012, 2.103, 8.103], [10.368, 6.773, 9.39], [4.516, 6.73, 7.549], [3.172, 1.799, 6.23], [5.078, 5.465, 5.484], [3.427, 1.845, 7.841], [0.365, 5.624, 12.296], [10.022, 3.84, 10.0], [3.462, 0.288, 5.673], [4.916, 3.97, 7.796], [3.75, 2.324, 17.071], [5.456, 2.35, 20.442], [9.313, 2.744, 8.972], [0.169, 6.489, 13.705], [0.502, 9.185, 8.411], [2.795, 0.713, 19.118], [4.188, 4.225, 22.757], [1.711, 2.469, 24.514], [4.52, 5.974, 24.568], [9.77, 2.467, 24.569], [1.711, 5.972, 24.515], [7.621, 1.156, 18.815], [3.914, 5.963, 19.063], [3.077, 9.471, 23.041], [6.96, 9.473, 24.513], [5.665, 7.72, 24.143], [0.414, 4.216, 24.144], [4.188, 0.722, 22.757], [1.66, 7.722, 22.556], [0.413, 7.718, 24.143], [0.012, 7.822, 18.786], [2.63, 4.059, 18.891], [0.416, 0.717, 24.144], [8.328, 9.47, 23.041], [7.813, 9.664, 17.35], [5.193, 4.194, 18.639], [9.44, 0.719, 22.756], [3.875, 2.465, 19.125], [6.91, 7.718, 22.556], [0.186, 9.464, 20.692], [1.711, 9.47, 24.514], [5.416, 0.171, 18.481], [6.962, 5.973, 24.516], [0.424, 3.751, 15.421], [5.481, 5.892, 20.582], [9.255, 2.542, 19.169], [2.574, 7.687, 19.015], [8.025, 9.529, 20.71], [1.294, 7.74, 20.518], [1.345, 4.192, 20.47], [3.077, 5.974, 23.042], [5.663, 0.72, 24.144], [4.519, 9.47, 24.568], [6.958, 2.47, 24.513], [3.862, 9.328, 19.097], [9.295, 5.919, 19.151], [9.771, 5.968, 24.566], [1.66, 4.221, 22.558], [2.783, 5.891, 20.837], [8.327, 2.468, 23.042], [8.328, 5.968, 23.041], [4.517, 2.474, 24.569], [8.008, 5.99, 20.901], [5.453, 9.428, 20.676], [2.736, 9.411, 20.902], [9.438, 4.216, 22.757], [7.348, 4.94, 16.129], [3.077, 2.473, 23.041], [6.91, 0.72, 22.557], [7.976, 4.276, 18.989], [5.662, 4.222, 24.145], [9.272, 9.406, 19.091], [6.908, 4.222, 22.558], [8.902, 4.011, 12.257], [1.66, 0.723, 22.556], [9.438, 7.719, 22.754], [6.559, 7.629, 20.364], [7.95, 7.551, 18.82], [2.753, 2.53, 20.926], [6.534, 0.634, 20.528], [0.225, 2.451, 20.67], [4.189, 7.722, 22.755], [9.77, 9.468, 24.568], [1.299, 0.699, 20.467], [0.223, 5.976, 20.638], [6.59, 4.197, 20.398], [10.264, 0.685, 18.886], [6.502, 5.274, 12.546], [5.442, 6.342, 14.73], [6.319, 3.028, 14.197], [2.309, 4.103, 16.576], [4.048, 0.206, 15.764], [1.572, 7.74, 16.794], [9.579, 10.108, 14.436], [0.015, 4.171, 18.844], [8.946, 2.722, 17.012], [9.103, 4.255, 15.761], [8.207, 7.623, 16.237], [2.387, 0.231, 14.282], [8.381, 1.316, 13.902], [8.024, 2.462, 20.91], [3.071, 9.363, 17.144], [9.285, 6.014, 14.46], [9.559, 5.996, 17.096], [2.965, 6.007, 17.212], [4.642, 5.234, 13.549], [5.699, 3.39, 16.325], [5.114, 7.648, 18.837], [3.951, 4.139, 15.205], [1.379, 6.575, 14.755]]}, "structure_after_r2SCAN": {"cell_angstrom": [10.5, 10.5, 30.0], "elements": "Si Si O O O O Si Si O Si Si Si O O Si O O O O O Si Si Si O Si Si O O Si Si O Si O O O O O Si Si O O O O O O O O O O O Si O Si O O O Si O O O Si O O O O O O O O Si Si O O O O O O O O Hf Hf O Hf Hf O O Hf O O Hf Hf O O O Hf O O O O O O O Hf O O Hf Hf Hf Hf O O Hf Hf O O O Hf Hf O O O O O O Hf O O Hf Hf O O O O Hf O O Hf O O O Hf O Hf O O O O Eu Eu Eu Eu O O U Eu O O O O O O O U Eu O O O", "tags": "01010001011101111101010101100000111011110001101110110101101000011001101012222211222222211221121212121111111222211221222111212212121221111122111111111111111111111111111", "positions_angstrom": [[0.085, 1.847, 6.502], [0.947, 7.9, 9.313], [5.733, 1.923, 9.164], [1.261, 3.311, 11.782], [9.48, 2.924, 5.871], [9.494, 8.159, 6.442], [8.336, 3.964, 6.498], [10.395, 8.747, 11.723], [6.788, 7.422, 6.212], [2.791, 2.817, 11.504], [6.894, 2.24, 10.271], [2.088, -0.046, 12.58], [6.843, 3.628, 5.923], [3.874, 6.614, 12.247], [4.199, 8.11, 11.679], [3.741, 3.596, 12.571], [5.569, 8.62, 12.378], [7.501, 8.949, 14.129], [8.656, 5.58, 6.393], [5.7, 0.968, 16.175], [0.212, 9.227, 6.793], [10.407, 4.146, 11.512], [4.4, 2.756, 8.769], [5.69, 0.426, 13.6], [8.275, 7.118, 6.874], [8.889, 7.148, 9.862], [1.129, 8.263, 10.862], [4.267, 8.167, 5.43], [3.259, 9.254, 6.181], [3.869, 7.798, 8.549], [1.657, 8.867, 6.07], [5.261, 3.991, 6.184], [9.528, 8.501, 15.99], [8.257, 6.058, 10.814], [10.212, 7.972, 13.151], [4.216, 2.88, 5.559], [3.054, 9.208, 12.175], [6.116, -0.054, 17.308], [5.935, 9.324, 13.802], [3.474, 3.142, 10.055], [1.594, 2.156, 5.953], [10.28, 0.24, 6.306], [2.362, 7.375, 8.977], [4.501, 8.056, 10.044], [0.4, 10.224, 12.226], [8.092, 7.309, 8.494], [8.352, 1.69, 9.745], [2.682, 1.219, 11.753], [6.97, 3.863, 10.333], [3.715, 9.208, 7.751], [7.676, 4.728, 11.492], [9.084, 8.52, 10.776], [5.203, 6.975, 6.11], [5.024, 8.962, 15.078], [8.313, 3.641, 8.078], [6.668, 1.774, 11.774], [6.742, 1.656, 13.417], [0.012, 2.103, 8.103], [10.352, 6.717, 9.282], [4.516, 6.73, 7.549], [3.172, 1.799, 6.23], [5.078, 5.465, 5.484], [3.427, 1.845, 7.841], [0.216, 5.626, 12.137], [10.062, 3.815, 9.963], [3.462, 0.288, 5.673], [4.916, 3.97, 7.796], [3.192, 2.053, 16.814], [4.626, 1.887, 20.103], [9.313, 2.744, 8.972], [-0.136, 6.344, 13.58], [0.502, 9.185, 8.411], [2.036, 0.324, 18.816], [3.324, 3.792, 22.464], [0.847, 2.036, 24.222], [3.656, 5.541, 24.276], [8.906, 2.034, 24.276], [0.847, 5.539, 24.222], [6.825, 0.747, 18.565], [3.137, 5.58, 18.917], [2.213, 9.038, 22.749], [6.096, 9.04, 24.22], [4.801, 7.287, 23.85], [-0.451, 3.783, 23.851], [3.323, 0.289, 22.465], [0.796, 7.289, 22.263], [-0.452, 7.285, 23.85], [-0.809, 7.353, 18.574], [1.737, 3.662, 18.559], [-0.448, 0.284, 23.851], [7.464, 9.037, 22.748], [7.182, 9.268, 17.104], [4.336, 3.848, 18.54], [8.576, 0.286, 22.464], [3.015, 2.123, 18.858], [6.046, 7.285, 22.263], [-0.624, 9.062, 20.389], [0.847, 9.036, 24.222], [4.696, -0.392, 18.082], [6.098, 5.54, 24.223], [-0.14, 3.333, 15.17], [4.683, 5.523, 20.4], [8.431, 2.101, 18.919], [1.797, 7.288, 18.829], [7.198, 9.082, 20.399], [0.452, 7.319, 20.265], [0.493, 3.763, 20.193], [2.212, 5.54, 22.749], [4.798, 0.287, 23.851], [3.655, 9.037, 24.275], [6.094, 2.036, 24.22], [3.091, 8.915, 18.862], [8.498, 5.497, 18.854], [8.906, 5.535, 24.273], [0.796, 3.788, 22.266], [1.927, 5.446, 20.597], [7.463, 2.034, 22.75], [7.463, 5.535, 22.748], [3.653, 2.041, 24.277], [7.192, 5.522, 20.594], [4.631, 9.047, 20.402], [1.899, 9.033, 20.633], [8.574, 3.783, 22.465], [6.888, 4.867, 15.848], [2.213, 2.04, 22.748], [6.046, 0.287, 22.264], [7.011, 3.836, 18.62], [4.798, 3.789, 23.852], [8.5, 8.961, 18.801], [6.043, 3.789, 22.266], [8.914, 3.863, 12.201], [0.796, 0.29, 22.264], [8.574, 7.286, 22.461], [5.783, 7.229, 20.078], [7.156, 7.107, 18.52], [1.908, 2.122, 20.64], [5.722, 0.211, 20.248], [-0.599, 1.987, 20.398], [3.324, 7.289, 22.462], [8.906, 9.035, 24.275], [0.504, 0.278, 20.167], [-0.609, 5.561, 20.363], [5.758, 3.802, 20.162], [9.461, 0.279, 18.581], [6.57, 5.162, 12.538], [5.512, 6.506, 14.553], [6.272, 3.007, 14.203], [1.93, 3.859, 16.078], [3.502, -0.066, 15.75], [0.852, 7.317, 16.678], [9.431, 10.025, 14.449], [-0.919, 3.738, 18.705], [8.094, 2.547, 16.709], [8.56, 3.981, 15.364], [7.519, 7.301, 15.805], [1.953, 0.184, 14.161], [8.234, 1.323, 13.961], [7.192, 2.075, 20.629], [2.396, 8.94, 16.919], [8.902, 5.903, 14.169], [9.095, 5.526, 16.82], [2.431, 5.666, 17.04], [4.772, 5.114, 13.552], [5.53, 3.146, 16.581], [4.325, 7.238, 18.636], [3.995, 4.266, 15.242], [0.994, 6.132, 14.693]]}, "run_times": ["melt and quench of 2 cells with the learned potential PET-MAD, 64 runs (167 atoms): 3,577 to 6,317 s each on 4 vCPUs (AMD EPYC, Intel Xeon).", "r²SCAN relaxation in VASP, 128 runs (167 atoms): 1,064 to 16,756 s each on 16 vCPUs (AMD EPYC, Intel Xeon).", "HSE06 single point in VASP, 4 runs (167 atoms): 1,799 to 2,546 s each on 16 vCPUs (AMD EPYC)."]}